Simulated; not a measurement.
{"formula": "TlTiSnCl6", "space_group": "C2/c", "property": "orbital make-up of the electronic states", "method": {"name": "r²SCAN+U+rVV10 (U = 1.4 eV on Ti), with Löwdin's projections of the states", "program": "our DFT code", "known_error": "In our tests on eleven compounds of Cr to Ni, VASP's U, which acts on other orbitals than our DFT code's, gave the d states 1 to 9 points more of the valence edge, in one made the lowest empty state another band's, and moved the d states' centre up by up to 0.4 eV and the anion's p down by up to 0.6 in the five where those were compared, while another choice of orbitals often changes a share by 10 to 60% of itself."}, "notes": ["Our DFT code projects the states on free atoms' orbitals, made orthogonal by Löwdin's method, and our own script averages over energy, so counts and shares are approximate.", "A shell's centre is the mean energy of the middle 80% of its filled states, over all its element's atoms, and its marks are the means around their 10% and 90% points. Its count includes its share of the bonds, so a formally empty shell has one too.", "Energies are from the valence-band top, and states are counted down to −17 eV. A shell may have gaps between its marks, so its centre is a mean and needn't be a level. Weight in a distant band can pull a mark far out, and the centre too.", "The U lowers the filled states of the shell that it acts on and raises the empty ones, so these figures depend on its size.", "The shares of the highest filled and the lowest empty state are means over any states that are degenerate with them. Those within 0.3 eV can differ, since a flatter band nearby can outweigh that state.", "The rest of the states lies in shells that aren't named, such as most elements' outer s, or in no orbital, as between the atoms. Most metals' empty p shells aren't projected on, so their neighbours' counts and shares take in part of that weight.", "These states are calculated without spin–orbit coupling, which would split Sn 5p and Tl 6p.", "The remaining notes are on the crystal's structure and ground state.", "In our tests on five chlorides and bromides, the gap in r²SCAN with a U was up to 1.5 eV too narrow.", "r²SCAN+U+rVV10 can choose the wrong magnetic order, or give one to a crystal that really has none.", "A U can give moments to a compound with one d electron that really has none, as it does the metal SrVO₃, and VO₂, whose ions really pair.", "With a U, an order of the d orbitals can distort a crystal far more than it really does."], "caution": "The crystal's structure or ground state is in some doubt; see the notes after the results.", "structure": {"cell": {"a": 7.5, "b": 11.019, "c": 12.665, "beta": 92.72}, "sites": [["Tl", "4a", 0, 0, 0], ["Ti", "4e", 0, 0.338, 0.25], ["Sn", "4e", 0, 0.6916, 0.25], ["Cl", "8f", 0.1443, 0.4963, 0.8557], ["Cl", "8f", 0.179, 0.1899, 0.3564], ["Cl", "8f", 0.223, 0.3327, 0.1222]], "relaxed_in": "r²SCAN+U+rVV10 (U = 1.4 eV on Ti)", "starting_structure": "a calculated one from the Alexandria database"}, "values": {"filled_shells": {"Tl 6s": {"electrons_per_atom": 2.0, "centre_eV": -4.13, "lower_mark_eV": -5.6, "upper_mark_eV": -1.8}, "Tl 6p": {"electrons_per_atom": 0.7, "centre_eV": null, "lower_mark_eV": null, "upper_mark_eV": -2.4}, "Ti 3d": {"electrons_per_atom": 2.4, "centre_eV": -2.61, "lower_mark_eV": null, "upper_mark_eV": -0.2}, "Sn 5s": {"electrons_per_atom": 1.9, "centre_eV": -5.11, "lower_mark_eV": -8.0, "upper_mark_eV": -0.9}, "Sn 5p": {"electrons_per_atom": 1.3, "centre_eV": null, "lower_mark_eV": null, "upper_mark_eV": -2.2}, "Cl 3p": {"electrons_per_atom": 5.4, "centre_eV": -3.27, "lower_mark_eV": -4.8, "upper_mark_eV": -2.0}}, "shares_within_0.3_eV_of_the_valence_band_top_percent": {"Ti 3d": 68, "Cl 3p": 23, "Sn 5s": 3, "Sn 5p": 2, "Tl 6p": 1, "Tl 6s": 1, "the rest": 1}, "shares_within_0.3_eV_of_the_conduction_band_bottom_percent": {"Ti 3d": 85, "Cl 3p": 10, "Tl 6p": 2, "Sn 5p": 1, "the rest": 2}, "shares_of_the_highest_filled_state_percent": {"Ti 3d": 61, "Cl 3p": 29, "Sn 5s": 4, "Tl 6s": 2, "Sn 5p": 2, "the rest": 1}, "shares_of_the_lowest_empty_state_percent": {"Ti 3d": 86, "Cl 3p": 8, "Tl 6p": 2, "Sn 5p": 2, "the rest": 2}, "other_spins_edge_below_the_valence_band_top_eV": 0.76, "other_spins_edge_above_the_conduction_band_bottom_eV": 0.61, "top_and_bottom_have_opposite_spins": false}, "ground_state": {"method": "r²SCAN+U+rVV10", "program": "our DFT code", "energy_above_hull_meV_per_atom": 44, "magnetic_order": "ferromagnetic", "kind_of_order_is_decided_in_this_method": false}, "notes_on_the_results": {"notes": ["Part of Tl 6p lies far down, among the s bands, which pull its lower mark down to −15.7 eV, and can pull its centre too, which comes out at −6.32 eV, so neither is given as a value.", "Part of Sn 5p lies far down, among the s bands, which pull its lower mark down to −15.6 eV, and can pull its centre too, which comes out at −5.61 eV, so neither is given as a value.", "Part of Ti 3d lies far down, among the s bands, which pull its lower mark down to −7.5 eV, so that isn't given as a value.", "The remaining notes are on the crystal's structure and ground state.", "The crystal's relaxation moved far from the starting structure.", "The crystal's relaxation began in space group P-31c with 18 atoms in the primitive cell, and didn't keep that symmetry.", "The magnetic order is undecided, since the lowest states are too close to rank with confidence.", "The gap depends on the order: in r²SCAN+U+rVV10 and on the same k-points, another state, with opposed spins and no net moment, has a gap that is 0.15 eV wider.", "The electrons with a U may settle in several states, and this is the lowest that a search found in this cell."]}, "run_times": {"this_property": ["Our DFT code, r²SCAN+U+rVV10 single point with density of states (18 atoms, 48 k-points, 405-point k-mesh for the density of states, spin-polarised): 2.5 min on 16 vCPUs (Intel Xeon)."]}}